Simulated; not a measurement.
{"formula": "NaPb2AcSe4", "space_group": "I4/mmm", "property": "phonon spectrum", "method": {"name": "harmonic phonons by finite displacements in r²SCAN+rVV10", "program": "The DFT code for the forces and phonopy 4.13 for the dynamical matrices, with our own scripts for the force constants, their interpolation and the sums", "known_error": "In our tests of r²SCAN on insulators without moments, the highest optical frequency at Γ, without any longitudinal shift, was typically 1.3% from the measured one (91 crystals) and the entropy at 298 K 1.2% (62), with nine in ten within about 6 and 4%, but one soft polar mode was 30% too low. Those tests had phonopy's usual interpolation, and not this one, which hasn't been tested against measurement. It's least sure for the softest sound waves, which it can make too stiff or too soft, and so for the displacements, above all in layers, chains or molecules."}, "notes": ["The force constants are from frozen waves at 4 distinct wavevectors, on a superlattice that is at least 12 Å across. One further wave was calculated apart, and the interpolation doesn't use it.", "The LO–TO splitting is from Born charges and ε∞ found by perturbation theory with r²SCAN.", "The optical frequencies at Γ are without the shift of the longitudinal modes.", "The sums over the modes are given whether or not the crystal survives to each temperature, and leave out anharmonicity and thermal expansion.", "An instability between the calculated wavevectors could be missed, as could a weak one to a uniform strain.", "The Debye temperature is that of a Debye spectrum with the same mean frequency, and can lie far from the usual one, which rests on the sound waves.", "Wavevectors q are in the reciprocal axes of the conventional cell.", "The vibrations are calculated without spin–orbit coupling, which can shift them with such heavy atoms.", "The remaining notes are on the crystal's structure and ground state.", "The ground state's two gaps alone don't show whether spin–orbit coupling has inverted the bands.", "Without spin–orbit coupling, the gap in r²SCAN+rVV10 of a compound of Pb, Bi or Po can be far wider than the real one, as it is in PbTe and Bi₂Te₃.", "With spin–orbit coupling a gap in r²SCAN+rVV10 is usually too narrow, unless the bands are inverted, so it needn't be nearer the real one than the gap without."], "values": {"has_imaginary_modes": false, "highest_frequency_cm-1": 186, "optical_frequencies_at_gamma_cm-1": [36, 36, 39, 44, 44, 53, 53, 69, 71, 71, 74, 74, 76, 125, 126, 137, 140, 140, 143, 155, 155], "highest_longitudinal_frequency_at_gamma_cm-1": 185, "frequencies_at_zone_boundary_cm-1": {"q = (0, 0, 1)": [30, 30, 31, 31, 33, 44, 44, 46, 46, 51, 53, 62, 62, 74, 83, 83, 117, 140, 140, 143, 147, 153, 155, 155], "q = (1/2, 0, 1/2)": [33, 40, 42, 50, 54, 56, 63, 69, 70, 76, 79, 82, 101, 106, 110, 119, 131, 132, 141, 143, 147, 148, 155, 183], "q = (1/2, 1/2, 0)": [38, 48, 52, 52, 55, 59, 69, 82, 85, 92, 97, 100, 118, 121, 122, 134, 135, 136, 142, 143, 155, 155, 156, 186]}, "dispersion_cm-1": {"(ζ, 0, 0)": {"ζ = 0": [0, 0, 0, 36, 39, 44, 44, 44, 53, 69, 71, 71, 74, 74, 76, 112, 125, 126, 137, 140, 143, 143, 155, 185], "ζ = 1/4*": [17, 19, 43, 45, 51, 53, 60, 60, 61, 72, 73, 75, 78, 91, 100, 125, 126, 130, 137, 141, 144, 145, 155, 184], "ζ = 1/2*": [29, 30, 43, 50, 53, 62, 65, 69, 69, 71, 79, 83, 86, 106, 116, 126, 130, 140, 141, 143, 144, 147, 155, 181], "ζ = 3/4*": [33, 37, 37, 43, 47, 54, 56, 58, 60, 64, 71, 74, 82, 86, 89, 106, 121, 137, 141, 143, 145, 152, 155, 170], "ζ = 1": [30, 30, 31, 31, 33, 44, 44, 46, 46, 51, 53, 62, 62, 74, 83, 83, 117, 140, 140, 143, 147, 153, 155, 155]}, "(ζ, ζ, 0)": {"ζ = 0": [0, 0, 0, 36, 39, 44, 44, 44, 53, 69, 71, 71, 74, 74, 76, 112, 125, 126, 137, 140, 143, 143, 155, 185], "ζ = 1/8*": [14, 24, 35, 42, 46, 47, 53, 57, 61, 69, 76, 78, 80, 82, 82, 116, 126, 127, 136, 141, 144, 144, 156, 185], "ζ = 1/4*": [27, 37, 48, 53, 54, 63, 64, 66, 77, 78, 87, 90, 92, 98, 105, 124, 129, 129, 135, 145, 145, 147, 156, 185], "ζ = 3/8*": [38, 45, 51, 51, 58, 64, 68, 79, 79, 89, 95, 97, 113, 115, 118, 131, 134, 135, 136, 144, 151, 152, 156, 186], "ζ = 1/2": [38, 48, 52, 52, 55, 59, 69, 82, 85, 92, 97, 100, 118, 121, 122, 134, 135, 136, 142, 143, 155, 155, 156, 186]}, "(0, 0, ζ)": {"ζ = 0": [0, 0, 0, 36, 36, 44, 44, 53, 53, 67, 69, 71, 71, 74, 74, 115, 125, 126, 137, 140, 140, 155, 155, 175], "ζ = 1/4*": [10, 10, 25, 37, 37, 44, 44, 52, 52, 65, 68, 69, 69, 77, 77, 115, 117, 124, 140, 140, 140, 155, 155, 174], "ζ = 1/2*": [18, 18, 36, 36, 43, 43, 46, 51, 51, 55, 66, 66, 69, 80, 80, 96, 115, 127, 140, 140, 143, 155, 155, 170], "ζ = 3/4*": [26, 26, 34, 34, 41, 43, 43, 48, 48, 54, 63, 63, 68, 70, 82, 82, 117, 136, 140, 140, 145, 155, 155, 161], "ζ = 1": [30, 30, 31, 31, 33, 44, 44, 46, 46, 51, 53, 62, 62, 74, 83, 83, 117, 140, 140, 143, 147, 153, 155, 155]}}, "density_of_states": {"bin_width_cm-1": 10, "percent_of_modes": [0, 0, 1, 4, 10, 9, 8, 9, 8, 6, 4, 5, 5, 6, 13, 7, 0, 1, 3]}, "mean_frequency_cm-1": 96, "mean_frequency_by_element_cm-1": {"Na": 136, "Pb": 57, "Ac": 82, "Se": 110}, "debye_temperature_of_the_mean_frequency_K": 185, "widest_gap_cm-1": 0, "zero_point_energy_meV_per_atom": 17.9, "vibrational_free_energy_meV_per_atom": {"50 K": 16, "100 K": 8, "200 K": -23, "298 K": -66, "600 K": -244, "1000 K": -538}, "vibrational_entropy_J_per_K_mol_atoms": {"50 K": 9.3, "100 K": 21.7, "200 K": 37.3, "298 K": 47.0, "600 K": 64.2, "1000 K": 76.9}, "isochoric_heat_capacity_J_per_K_mol_atoms": {"50 K": 14.0, "100 K": 20.9, "200 K": 23.8, "298 K": 24.4, "600 K": 24.8, "1000 K": 24.9}, "isochoric_specific_heat_at_298_K_J_per_g_K": 0.199, "mean_on_site_force_constant_N_per_m": {"Na": 26, "Pb": 46, "Ac": 111, "Se": 63}, "rms_displacement_along_one_axis_at_298_K_Å": {"Na": 0.148, "Pb": 0.125, "Ac": 0.097, "Se": 0.112}, "rms_displacement_along_one_axis_at_0_K_Å": {"Na": 0.076, "Pb": 0.04, "Ac": 0.034, "Se": 0.047}, "rms_displacement_by_axis_at_298_K_Å": {"Na": {"c": 0.152, "perpendicular to c": 0.147}, "Pb": {"c": 0.124, "perpendicular to c": 0.126}, "Ac": {"c": 0.104, "perpendicular to c": 0.094}, "Se": {"c": 0.112, "perpendicular to c": 0.113}}}, "structure": {"cell": {"a": 6.166, "c": 12.335}, "sites": [["Na", "2a", 0, 0, 0], ["Pb", "4d", 0, 0.5, 0.25], ["Ac", "2b", 0, 0, 0.5], ["Se", "4c", 0, 0.5, 0], ["Se", "4e", 0, 0, 0.2486]], "relaxed_in": "r²SCAN+rVV10", "starting_structure": "a calculated one from the Alexandria database"}, "ground_state": {"method": "r²SCAN+rVV10", "program": "dft", "energy_above_hull_meV_per_atom": 0, "magnetic_order": "none"}, "notes_on_the_results": {"notes": ["For the interpolation, each force constant, apart from the dipoles' part, which is summed by Ewald's method, is shared among its pair's periodic images, with weights that fall as the seventh power of their distance, and the shares are then adjusted to meet Born and Huang's conditions of rotational invariance and zero stress. That leaves the modes at the superlattice's own wavevectors as they were calculated.", "Calculated apart, the lowest mode is 24 cm⁻¹ at q = (1/3, 0, 0), where the interpolation gives 21.", "The zone's boundary is listed only where a wave doubles the cell. The softest mode there has 45% of its kinetic energy on Ac, 37% on Pb and 17% on Se, and moves the atoms mostly perpendicular to c. Ac moves furthest.", "The spectrum has no gap wider than 6 cm⁻¹.", "The dispersion's lines are in the reciprocal axes of the conventional cell, and run from Γ up to the wave that doubles the primitive cell. A point with * is interpolated, which is least sure for the lowest branches, and can make a real mode imaginary, or an imaginary one real. At ζ = 0 the longitudinal modes have their shift for that direction."]}, "run_times": {"this_property": ["r²SCAN+rVV10 single point, 2 runs (8 atoms): 1.7 min (128 k-points) and 5.6 min (96 k-points) on 4 vCPUs (Intel Xeon).", "r²SCAN+rVV10 single point, 30 runs: from 69 s (8 atoms, 128 k-points) to 15 min (48 atoms, 16 k-points) on 16 vCPUs (Intel Xeon), summing to 2.2 h.", "r²SCAN DFPT permittivity and Born charges with their ground state (8 atoms, 5×5×5 k-mesh, 10×10×10 k-mesh for the field's response in a reduced basis): 5.5 min on 16 vCPUs (Intel Xeon).", "phonopy, phonon spectrum and thermal properties from given force constants (8 atoms): 1 s on 4 vCPUs (AMD EPYC).", "phonopy, phonon spectrum and thermal properties from given force constants (8 atoms): 9 s on 1 vCPU (Intel Xeon).", "phonopy, phonon density of states from given force constants (8 atoms): 3 s on 1 vCPU (Intel Xeon).", "phonopy, phonon dispersion from given force constants (8 atoms): 1 s on 1 vCPU (Intel Xeon).", "Together these used 36 vCPU-hours."]}}